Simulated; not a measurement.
{"material": "amorphous Hf₂La₂O₇ on Si₃Ge", "family": "amorphous insulators on silicon, germanium and other cubic channels", "design": {"channel": "Si3Ge", "host": "Hf", "guest": "La", "share": 0.5, "nitrogen": 0}, "what": "one periodic stack of amorphous Hf₂La₂O₇ and Si₃Ge(001), with two interfaces", "formula": "Hf20La20Ge24O86Si64", "method": "A stack is periodic, with two abrupt interfaces on Si₃Ge(001), and has no native oxide, interlayer, hydrogen or fixed charge. The insulator has just enough extra anions to take the electrons of the faces' cut bonds. The channel is an unstrained, ordered cell of eight atoms, and not a random alloy. The insulator was melted and quenched between the faces by the learned potential PET-MAD, with every mass set to 25 u, under restraints that keep the channel whole, its back bonds free of anions, the anions apart and the film unpolarised. Then r²SCAN relaxed it for up to about eight steps at one k-point, with the channel's inner planes held, and lined up the two sides by the potentials at their atoms. The insulator's edges are medians over 6 cells of the glass alone, which PET-MAD quenched and r²SCAN relaxed. They are from PBE0 with 1/ε∞ of exact exchange, in one snapshot of PET-MAD's zero-point and 300 K vibrations. The channel's edges are HSE06's at r²SCAN's lattice, with the valence edge raised as spin–orbit coupling raises r²SCAN's. The code is our DFT code, but for the channel's lattice and spin–orbit shift and the glass's ε∞, which are VASP's.", "check_against_measurements": {"summary": "This method failed its check, against internal photoemission from one group on 12 channels and photoemission from seven groups on silicon. Between channels, a change in the insulator's conduction edge over the channel's valence edge was 0.68 eV off (root mean square), where 0.5 was allowed and predicting no change gives 0.70. A change of insulator was 0.69 eV off for electrons, against 0.64, and 0.87 for holes, against 0.92. Without silica, both were about twice as far off as predicting no change. Against internal photoemission, the conduction edges of insulators other than silica lay 0.5 eV too low on silicon, on average, and 0.5 eV too high on germanium. Barriers for holes were 0.7 eV too high on average, and Al₂O₃'s and HfO₂'s on silicon 0.9 to 2.3 eV too high. Nine of the alloy channels weren't compared, SiGe among them. The channel's gap, which the barrier for electrons subtracts, is unchecked, as are the density, the permittivity and the bonds.", "properties": {}}, "caveats": ["The potential feels no long-range field, and it sets where the ions near the interface end up, and so the interface's dipole. Melting eight pairs again in r²SCAN moved their mean barriers by up to 0.7 eV, and the standard errors leave that out.", "A stack has a gap if r²SCAN gives it over 0.3 eV at its one k-point. The others are averaged in, and the mean is unsound if they are the majority.", "By our own rule, a cell is partly crystallised if its cations' strongest Bragg peak is over half a perfect crystal's. Glassy ones have 0.15 to 0.4 of it, and some lie between.", "The hybrid's gaps of these glasses can miss those of real films by about 2 eV either way. Silica's is 9.9 eV against a measured 8.9 (Afanas'ev and Stesmans, 2000)."], "against_photoemission": "This very pair wasn't compared. In the check's Al₂Hf₂O₇ on Si, the insulator's conduction edge over the channel's valence edge is 0.76 eV below one group's measured value, and the barrier for holes is 1.77 eV above one group's measured value. In the check's AlLaO₃ on Si, the insulator's conduction edge over the channel's valence edge is within 0.1 eV of one group's measured value, and the barrier for holes is 0.36 eV above what follows from that group's gap of the insulator. In the check's HfO₂ on Si, the insulator's conduction edge over the channel's valence edge is 0.65 eV below the median of 3 series of measurements (whose values span 0.1 eV), and the barrier for holes is 1.12 eV above the median of 6 series of measurements (whose values span 0.6 eV). In the check's Hf₀.₇Si₀.₃O₂ on Si, the insulator's conduction edge over the channel's valence edge is 0.37 eV below the median of 2 series of measurements (whose values span 0.5 eV), and the barrier for holes is 1.20 eV above the median of 2 series of measurements (whose values span 0.6 eV). In the check's Hf₀.₉Si₀.₁O₂ on Si, the insulator's conduction edge over the channel's valence edge is 0.25 eV below one group's measured value, and the barrier for holes is 0.63 eV above one group's measured value. In the check's LaLuO₃ on Si, the insulator's conduction edge over the channel's valence edge is 0.12 eV below one group's measured value, and the barrier for holes is 0.21 eV above what follows from that group's gap of the insulator. In the check's LaScO₃ on Si, the insulator's conduction edge over the channel's valence edge is 0.18 eV below one group's measured value, and the barrier for holes is within 0.1 eV of what follows from that group's gap of the insulator. This design may miss by another amount.", "this_stack": {"electron_barrier_ev": 2.024, "hole_barrier_ev": 2.83, "r2scan_gap_at_one_k_point_ev": 1.151}, "mean_of_all_stacks": {"electron_barrier_ev": 1.914, "hole_barrier_ev": 2.938, "percent_with_a_gap": 90.0}, "partly_crystallised": false, "strongest_bragg_peak_of_the_cations": 0.237, "mean_atom_of_the_channel_faces": {"bonds_to_insulator_anions": 2.062, "bonds_to_insulator_cations": 0.0, "bonds_along_the_face": 0.0, "share_with_under_four_bonds": 0.0}, "largest_force_left_ev_angstrom": 0.181, "quench_ps": 13.8, "structure_from_learned_potential": {"lattice_angstrom": [[10.99, 0.0, 0.0], [0.0, 10.99, 0.0], [0.0, 0.0, 31.123]], "sites_fractional": [["Si", 0.9829, 0.9763, 0.4378], ["Si", 0.2822, 0.2683, 0.444], ["Si", 0.0215, 0.5189, 0.4437], ["Si", 0.2329, 0.7211, 0.448], ["Si", 0.5218, 0.0184, 0.4439], ["Si", 0.7356, 0.2145, 0.4406], ["Si", 0.4928, 0.4751, 0.4423], ["Si", 0.7835, 0.7637, 0.4408], ["Ge", 0.1268, 0.3687, 0.4014], ["Si", 0.3832, 0.126, 0.3992], ["Ge", 0.1306, 0.8636, 0.3996], ["Si", 0.3801, 0.6227, 0.4021], ["Ge", 0.628, 0.3632, 0.3982], ["Si", 0.8748, 0.116, 0.3954], ["Ge", 0.626, 0.8688, 0.4009], ["Si", 0.8856, 0.6235, 0.397], ["Si", 0.9997, 0.2482, 0.3544], ["Ge", 0.2521, 0.0006, 0.3551], ["Si", 0.0026, 0.7492, 0.3523], ["Ge", 0.2516, 0.5006, 0.3548], ["Si", 0.4994, 0.2483, 0.3524], ["Ge", 0.7466, 0.9953, 0.352], ["Si", 0.4984, 0.7472, 0.3553], ["Ge", 0.7512, 0.4995, 0.3543], ["Si", 0.1236, 0.1264, 0.309], ["Si", 0.3764, 0.3736, 0.309], ["Si", 0.1236, 0.6264, 0.309], ["Si", 0.3764, 0.8736, 0.309], ["Si", 0.6236, 0.1264, 0.309], ["Si", 0.8764, 0.3736, 0.309], ["Si", 0.6236, 0.6264, 0.309], ["Si", 0.8764, 0.8736, 0.309], ["Si", 0.9986, 0.0014, 0.2658], ["Si", 0.2514, 0.2486, 0.2658], ["Si", 0.9986, 0.5014, 0.2658], ["Si", 0.2514, 0.7486, 0.2658], ["Si", 0.4986, 0.0014, 0.2658], ["Si", 0.7514, 0.2486, 0.2658], ["Si", 0.4986, 0.5014, 0.2658], ["Si", 0.7514, 0.7486, 0.2658], ["Ge", 0.1236, 0.3736, 0.2217], ["Si", 0.3764, 0.1264, 0.2217], ["Ge", 0.1236, 0.8736, 0.2217], ["Si", 0.3764, 0.6264, 0.2217], ["Ge", 0.6236, 0.3736, 0.2217], ["Si", 0.8764, 0.1264, 0.2217], ["Ge", 0.6236, 0.8736, 0.2217], ["Si", 0.8764, 0.6264, 0.2217], ["Si", 0.9986, 0.2486, 0.1766], ["Ge", 0.2514, 0.0014, 0.1766], ["Si", 0.9986, 0.7486, 0.1766], ["Ge", 0.2514, 0.5014, 0.1766], ["Si", 0.4986, 0.2486, 0.1766], ["Ge", 0.7514, 0.0014, 0.1766], ["Si", 0.4986, 0.7486, 0.1766], ["Ge", 0.7514, 0.5014, 0.1766], ["Si", 0.1236, 0.1264, 0.1324], ["Si", 0.3764, 0.3736, 0.1324], ["Si", 0.1236, 0.6264, 0.1324], ["Si", 0.3764, 0.8736, 0.1324], ["Si", 0.6236, 0.1264, 0.1324], ["Si", 0.8764, 0.3736, 0.1324], ["Si", 0.6236, 0.6264, 0.1324], ["Si", 0.8764, 0.8736, 0.1324], ["Si", 0.9993, 0.002, 0.0853], ["Si", 0.2545, 0.2448, 0.0915], ["Si", 0.9968, 0.5021, 0.0888], ["Si", 0.2472, 0.756, 0.0862], ["Si", 0.5011, 0.999, 0.0882], ["Si", 0.7553, 0.2484, 0.088], ["Si", 0.4962, 0.5074, 0.0907], ["Si", 0.7486, 0.75, 0.0882], ["Ge", 0.1267, 0.3689, 0.0501], ["Si", 0.3745, 0.1258, 0.0454], ["Ge", 0.1159, 0.8712, 0.036], ["Si", 0.3903, 0.645, 0.045], ["Ge", 0.6221, 0.3785, 0.049], ["Si", 0.8834, 0.1362, 0.0392], ["Ge", 0.6098, 0.861, 0.0426], ["Si", 0.8722, 0.6229, 0.0432], ["Si", 0.0312, 0.254, 0.9959], ["Ge", 0.2314, 0.0327, 0.9951], ["Si", 0.9651, 0.7524, 0.9931], ["Ge", 0.2782, 0.4841, 0.0121], ["Si", 0.489, 0.2662, 0.0058], ["Ge", 0.7603, 0.982, 0.0008], ["Si", 0.5048, 0.7154, 0.9813], ["Ge", 0.7219, 0.5156, 0.9977], ["Hf", 0.622, 0.3211, 0.8258], ["Hf", 0.9738, 0.2425, 0.6993], ["O", 0.6486, 0.2144, 0.7731], ["O", 0.0896, 0.0817, 0.5576], ["O", 0.2364, 0.3773, 0.7962], ["O", 0.4168, 0.1565, 0.8321], ["O", 0.3291, 0.4977, 0.6865], ["O", 0.9843, 0.645, 0.6511], ["O", 0.8719, 0.9077, 0.871], ["O", 0.6767, 0.4332, 0.6205], ["La", 0.9706, 0.8905, 0.7614], ["La", 0.7128, 0.8087, 0.9158], ["O", 0.0685, 0.8617, 0.6969], ["La", 0.295, 0.7877, 0.9122], ["O", 0.7149, 0.0255, 0.9472], ["O", 0.1699, 0.3097, 0.5831], ["La", 0.7172, 0.0103, 0.8195], ["O", 0.5929, 0.8988, 0.8653], ["O", 0.7448, 0.7043, 0.487], ["O", 0.1775, 0.6324, 0.7372], ["O", 0.3324, 0.0886, 0.5871], ["Hf", 0.3262, 0.0183, 0.8021], ["O", 0.5346, 0.3432, 0.7011], ["O", 0.7359, 0.5249, 0.6987], ["O", 0.2282, 0.6955, 0.6318], ["O", 0.8638, 0.3221, 0.5623], ["O", 0.7095, 0.439, 0.9473], ["La", 0.0122, 0.2411, 0.5169], ["O", 0.6485, 0.7006, 0.813], ["O", 0.495, 0.9407, 0.7832], ["O", 0.781, 0.2318, 0.6871], ["Hf", 0.1606, 0.1489, 0.6118], ["O", 0.7482, 0.0981, 0.6109], ["O", 0.9451, 0.1818, 0.8882], ["O", 0.4194, 0.6154, 0.5502], ["O", 0.2156, 0.503, 0.9593], ["O", 0.4677, 0.394, 0.8465], ["Hf", 0.7954, 0.5768, 0.8173], ["O", 0.7815, 0.3936, 0.8502], ["O", 0.4013, 0.4101, 0.6117], ["O", 0.3579, 0.2688, 0.9092], ["La", 0.7656, 0.4677, 0.5193], ["O", 0.7373, 0.7475, 0.6545], ["O", 0.5018, 0.6462, 0.6767], ["O", 0.9609, 0.4688, 0.4874], ["O", 0.3812, 0.8492, 0.5721], ["La", 0.5324, 0.7587, 0.5181], ["O", 0.6872, 0.8547, 0.5627], ["O", 0.2388, 0.2206, 0.4912], ["Hf", 0.2042, 0.0036, 0.7062], ["O", 0.1342, 0.6344, 0.8849], ["O", 0.8456, 0.68, 0.7626], ["O", 0.6296, 0.117, 0.4561], ["La", 0.3469, 0.4027, 0.5448], ["O", 0.3953, 0.3788, 0.9922], ["O", 0.1022, 0.8967, 0.8972], ["O", 0.4147, 0.7018, 0.763], ["O", 0.0445, 0.0977, 0.7249], ["La", 0.5624, 0.0551, 0.7213], ["Hf", 0.0633, 0.8107, 0.635], ["Hf", 0.3324, 0.6836, 0.7046], ["O", 0.1303, 0.3861, 0.8762], ["O", 0.9953, 0.6726, 0.9499], ["Hf", 0.2925, 0.2822, 0.8507], ["O", 0.7279, 0.938, 0.7454], ["O", 0.1266, 0.6192, 0.4571], ["O", 0.9829, 0.3525, 0.9596], ["Hf", 0.258, 0.6976, 0.5657], ["O", 0.177, 0.1303, 0.8395], ["O", 0.383, 0.6646, 0.8552], ["La", 0.9824, 0.549, 0.7278], ["O", 0.0505, 0.7674, 0.8169], ["O", 0.5081, 0.8361, 0.9503], ["O", 0.1852, 0.9609, 0.6353], ["O", 0.8841, 0.8709, 0.4575], ["O", 0.6732, 0.461, 0.7824], ["O", 0.8926, 0.3437, 0.7487], ["La", 0.9805, 0.3109, 0.8215], ["Hf", 0.9952, 0.7588, 0.8756], ["O", 0.121, 0.1484, 0.9773], ["La", 0.8958, 0.7969, 0.5406], ["Hf", 0.378, 0.9465, 0.6245], ["La", 0.248, 0.9978, 0.5196], ["O", 0.5515, 0.9633, 0.6477], ["O", 0.5553, 0.2266, 0.9612], ["Hf", 0.51, 0.4716, 0.6554], ["O", 0.2754, 0.7709, 0.4951], ["O", 0.4595, 0.9592, 0.486], ["Hf", 0.0238, 0.0394, 0.8648], ["O", 0.1057, 0.3694, 0.703], ["O", 0.1013, 0.7993, 0.5655], ["La", 0.3041, 0.3177, 0.7261], ["O", 0.5617, 0.5169, 0.4858], ["O", 0.3074, 0.9935, 0.9473], ["O", 0.2396, 0.1652, 0.6723], ["O", 0.1908, 0.9402, 0.7684], ["La", 0.7792, 0.2405, 0.9284], ["O", 0.6438, 0.6551, 0.9781], ["O", 0.4214, 0.627, 0.9501], ["O", 0.906, 0.8792, 0.6104], ["La", 0.2121, 0.5972, 0.8118], ["Hf", 0.0776, 0.4933, 0.9236], ["La", 0.6579, 0.7183, 0.7265], ["Hf", 0.8091, 0.5759, 0.6355], ["La", 0.1397, 0.4752, 0.6321], ["O", 0.3527, 0.1017, 0.7415], ["Hf", 0.486, 0.7794, 0.8209], ["O", 0.352, 0.9025, 0.8516], ["O", 0.9855, 0.1932, 0.6361], ["O", 0.8033, 0.2716, 0.4813], ["La", 0.4754, 0.0747, 0.9087], ["O", 0.1882, 0.5352, 0.5601], ["O", 0.9144, 0.4207, 0.6488], ["Hf", 0.7087, 0.3599, 0.728], ["O", 0.8397, 0.6545, 0.8742], ["O", 0.6537, 0.1822, 0.8687], ["O", 0.9749, 0.5153, 0.8062], ["O", 0.3809, 0.379, 0.4574], ["Hf", 0.8107, 0.2665, 0.6199], ["O", 0.9337, 0.0624, 0.8093], ["O", 0.8652, 0.8574, 0.9783], ["O", 0.8284, 0.6112, 0.5718], ["Hf", 0.7222, 0.9179, 0.6197], ["O", 0.0473, 0.0412, 0.4779], ["O", 0.3434, 0.8743, 0.6884], ["La", 0.4781, 0.4405, 0.9215]]}, "structure_after_r2scan": {"lattice_angstrom": [[10.99, 0.0, 0.0], [0.0, 10.99, 0.0], [0.0, 0.0, 31.123]], "sites_fractional": [["Si", 0.9804, 0.9758, 0.4375], ["Si", 0.2793, 0.2689, 0.4433], ["Si", 0.0193, 0.5187, 0.4432], ["Si", 0.2282, 0.7223, 0.4473], ["Si", 0.5194, 0.0187, 0.4432], ["Si", 0.7314, 0.2147, 0.4398], ["Si", 0.4905, 0.4743, 0.4426], ["Si", 0.78, 0.7649, 0.4408], ["Ge", 0.1241, 0.3685, 0.4012], ["Si", 0.3813, 0.1265, 0.3989], ["Ge", 0.1277, 0.8639, 0.3991], ["Si", 0.3795, 0.6244, 0.4028], ["Ge", 0.6252, 0.3641, 0.3978], ["Si", 0.873, 0.1166, 0.3954], ["Ge", 0.6239, 0.8692, 0.4007], ["Si", 0.8832, 0.6246, 0.3973], ["Si", 0.9986, 0.2473, 0.354], ["Ge", 0.2513, 0.0004, 0.3546], ["Si", 0.0011, 0.7481, 0.3519], ["Ge", 0.2514, 0.5007, 0.355], ["Si", 0.4984, 0.2479, 0.3519], ["Ge", 0.7461, 0.9951, 0.3518], ["Si", 0.4976, 0.7469, 0.3549], ["Ge", 0.7507, 0.4996, 0.354], ["Si", 0.1236, 0.1264, 0.309], ["Si", 0.3764, 0.3736, 0.309], ["Si", 0.1236, 0.6264, 0.309], ["Si", 0.3764, 0.8736, 0.309], ["Si", 0.6236, 0.1264, 0.309], ["Si", 0.8764, 0.3736, 0.309], ["Si", 0.6236, 0.6264, 0.309], ["Si", 0.8764, 0.8736, 0.309], ["Si", 0.9986, 0.0014, 0.2658], ["Si", 0.2514, 0.2486, 0.2658], ["Si", 0.9986, 0.5014, 0.2658], ["Si", 0.2514, 0.7486, 0.2658], ["Si", 0.4986, 0.0014, 0.2658], ["Si", 0.7514, 0.2486, 0.2658], ["Si", 0.4986, 0.5014, 0.2658], ["Si", 0.7514, 0.7486, 0.2658], ["Ge", 0.1236, 0.3736, 0.2217], ["Si", 0.3764, 0.1264, 0.2217], ["Ge", 0.1236, 0.8736, 0.2217], ["Si", 0.3764, 0.6264, 0.2217], ["Ge", 0.6236, 0.3736, 0.2217], ["Si", 0.8764, 0.1264, 0.2217], ["Ge", 0.6236, 0.8736, 0.2217], ["Si", 0.8764, 0.6264, 0.2217], ["Si", 0.9986, 0.2486, 0.1766], ["Ge", 0.2514, 0.0014, 0.1766], ["Si", 0.9986, 0.7486, 0.1766], ["Ge", 0.2514, 0.5014, 0.1766], ["Si", 0.4986, 0.2486, 0.1766], ["Ge", 0.7514, 0.0014, 0.1766], ["Si", 0.4986, 0.7486, 0.1766], ["Ge", 0.7514, 0.5014, 0.1766], ["Si", 0.1236, 0.1264, 0.1324], ["Si", 0.3764, 0.3736, 0.1324], ["Si", 0.1236, 0.6264, 0.1324], ["Si", 0.3764, 0.8736, 0.1324], ["Si", 0.6236, 0.1264, 0.1324], ["Si", 0.8764, 0.3736, 0.1324], ["Si", 0.6236, 0.6264, 0.1324], ["Si", 0.8764, 0.8736, 0.1324], ["Si", 0.9976, 0.0024, 0.0856], ["Si", 0.2528, 0.2463, 0.0918], ["Si", 0.996, 0.5025, 0.0893], ["Si", 0.2476, 0.7556, 0.0862], ["Si", 0.5013, 0.998, 0.0885], ["Si", 0.7544, 0.2492, 0.0883], ["Si", 0.4948, 0.5091, 0.0909], ["Si", 0.7459, 0.7521, 0.0885], ["Ge", 0.1225, 0.3683, 0.0502], ["Si", 0.3729, 0.1244, 0.0467], ["Ge", 0.1133, 0.8702, 0.0368], ["Si", 0.3876, 0.6437, 0.0436], ["Ge", 0.6199, 0.3791, 0.0502], ["Si", 0.8808, 0.1369, 0.0392], ["Ge", 0.6074, 0.861, 0.0413], ["Si", 0.8698, 0.6241, 0.0446], ["Si", 0.0277, 0.2522, 0.9968], ["Ge", 0.227, 0.0325, 0.9977], ["Si", 0.9601, 0.7529, 0.9944], ["Ge", 0.2737, 0.4825, 0.0128], ["Si", 0.4852, 0.2671, 0.008], ["Ge", 0.7577, 0.984, 0.0012], ["Si", 0.5001, 0.7103, 0.9799], ["Ge", 0.7209, 0.5167, 0.9997], ["Hf", 0.5877, 0.3208, 0.8242], ["Hf", 0.9666, 0.2436, 0.6983], ["O", 0.646, 0.2132, 0.7735], ["O", 0.0799, 0.0814, 0.5574], ["O", 0.2068, 0.381, 0.7963], ["O", 0.4089, 0.2013, 0.8152], ["O", 0.3205, 0.4903, 0.6833], ["O", 0.9745, 0.646, 0.6532], ["O", 0.8711, 0.9121, 0.8699], ["O", 0.6709, 0.4311, 0.6214], ["La", 0.9554, 0.8962, 0.7603], ["La", 0.7108, 0.8111, 0.9156], ["O", 0.0584, 0.8621, 0.6982], ["La", 0.2865, 0.7922, 0.9114], ["O", 0.7103, 0.0268, 0.9474], ["O", 0.1592, 0.3095, 0.5824], ["La", 0.7129, 0.0244, 0.8197], ["O", 0.5944, 0.9035, 0.8649], ["O", 0.7377, 0.706, 0.4868], ["O", 0.1768, 0.6297, 0.7363], ["O", 0.3219, 0.0884, 0.5888], ["Hf", 0.3216, 0.0381, 0.8016], ["O", 0.5274, 0.336, 0.7009], ["O", 0.7342, 0.5237, 0.7001], ["O", 0.2195, 0.6966, 0.632], ["O", 0.8533, 0.3181, 0.5617], ["O", 0.7165, 0.4379, 0.9499], ["La", 0.0038, 0.2409, 0.5163], ["O", 0.6298, 0.6965, 0.8172], ["O", 0.4908, 0.9572, 0.7837], ["O", 0.7737, 0.2328, 0.6873], ["Hf", 0.1488, 0.1491, 0.6116], ["O", 0.7361, 0.0971, 0.6125], ["O", 0.9395, 0.1856, 0.8861], ["O", 0.4045, 0.6168, 0.5474], ["O", 0.2083, 0.5088, 0.9609], ["O", 0.4433, 0.4153, 0.8501], ["Hf", 0.7725, 0.5714, 0.8205], ["O", 0.7402, 0.4003, 0.8533], ["O", 0.4053, 0.3982, 0.6077], ["O", 0.3656, 0.2514, 0.9072], ["La", 0.7608, 0.4683, 0.519], ["O", 0.7263, 0.7465, 0.6552], ["O", 0.4932, 0.6393, 0.6745], ["O", 0.9582, 0.4677, 0.4868], ["O", 0.3711, 0.8497, 0.5723], ["La", 0.5235, 0.7611, 0.5183], ["O", 0.6768, 0.8545, 0.5635], ["O", 0.2355, 0.2224, 0.4909], ["Hf", 0.1936, 0.0074, 0.707], ["O", 0.1242, 0.635, 0.8844], ["O", 0.8258, 0.6764, 0.7653], ["O", 0.6267, 0.1169, 0.4563], ["La", 0.3311, 0.4056, 0.543], ["O", 0.3886, 0.3753, 0.9924], ["O", 0.0984, 0.8944, 0.8942], ["O", 0.4213, 0.7136, 0.7588], ["O", 0.0299, 0.0968, 0.7255], ["La", 0.5595, 0.0644, 0.7201], ["Hf", 0.054, 0.811, 0.6362], ["Hf", 0.3275, 0.6841, 0.7026], ["O", 0.1313, 0.3883, 0.8793], ["O", 0.9904, 0.6722, 0.9514], ["Hf", 0.2856, 0.2945, 0.8526], ["O", 0.7225, 0.9405, 0.7467], ["O", 0.1257, 0.6169, 0.4572], ["O", 0.9797, 0.35, 0.9601], ["Hf", 0.246, 0.6992, 0.5653], ["O", 0.1765, 0.1382, 0.84], ["O", 0.3611, 0.6941, 0.8504], ["La", 0.9693, 0.5528, 0.7307], ["O", 0.0417, 0.7634, 0.8134], ["O", 0.5024, 0.8325, 0.9492], ["O", 0.1745, 0.9639, 0.6365], ["O", 0.8807, 0.8719, 0.4577], ["O", 0.648, 0.4587, 0.7817], ["O", 0.8838, 0.3448, 0.749], ["La", 0.9865, 0.3123, 0.819], ["Hf", 0.9882, 0.7575, 0.8722], ["O", 0.1187, 0.1473, 0.9781], ["La", 0.8855, 0.7978, 0.5419], ["Hf", 0.368, 0.9447, 0.6249], ["La", 0.2428, 0.001, 0.5195], ["O", 0.5406, 0.9614, 0.6485], ["O", 0.5556, 0.2291, 0.9639], ["Hf", 0.4993, 0.4624, 0.6544], ["O", 0.2644, 0.7761, 0.4949], ["O", 0.4552, 0.9594, 0.4851], ["Hf", 0.0206, 0.0417, 0.8641], ["O", 0.0924, 0.3756, 0.705], ["O", 0.0892, 0.8004, 0.5667], ["La", 0.291, 0.3194, 0.7274], ["O", 0.5578, 0.5121, 0.4869], ["O", 0.3007, 0.987, 0.9503], ["O", 0.2105, 0.1749, 0.674], ["O", 0.1872, 0.952, 0.7703], ["La", 0.7721, 0.2452, 0.9257], ["O", 0.6399, 0.6509, 0.9776], ["O", 0.4211, 0.621, 0.9471], ["O", 0.8957, 0.8797, 0.6124], ["La", 0.2057, 0.6021, 0.8109], ["Hf", 0.0705, 0.4964, 0.9258], ["La", 0.645, 0.7154, 0.7269], ["Hf", 0.8008, 0.5749, 0.6362], ["La", 0.1285, 0.475, 0.633], ["O", 0.3453, 0.1018, 0.7364], ["Hf", 0.4809, 0.7973, 0.8197], ["O", 0.3578, 0.9356, 0.8546], ["O", 0.9734, 0.1929, 0.6355], ["O", 0.7984, 0.273, 0.4805], ["La", 0.4764, 0.0639, 0.9138], ["O", 0.1741, 0.5384, 0.561], ["O", 0.9076, 0.4199, 0.6476], ["Hf", 0.7012, 0.3591, 0.7291], ["O", 0.8287, 0.6601, 0.8747], ["O", 0.6307, 0.1854, 0.8681], ["O", 0.9524, 0.5124, 0.8101], ["O", 0.3773, 0.3794, 0.4573], ["Hf", 0.7994, 0.2663, 0.6197], ["O", 0.9338, 0.0674, 0.8087], ["O", 0.8609, 0.8582, 0.9791], ["O", 0.8205, 0.6119, 0.5725], ["Hf", 0.7116, 0.9165, 0.6206], ["O", 0.0452, 0.0409, 0.4776], ["O", 0.3297, 0.8713, 0.6878], ["La", 0.4856, 0.4325, 0.9239]]}, "definitions": "The barrier for holes is the channel's valence edge less the insulator's, and that for electrons is the insulator's conduction edge less the channel's. By our own rule, the glass's valence edge passes over one filled level for every 20 anions, which in oxides usually puts it 0.2 to 0.7 eV under the highest, and with nitrogen can put it further. Its conduction edge passes over up to as many empty levels that are spread over fewer than ten atoms.", "run_times": ["r²SCAN and HSE06 on the channel's crystal in our DFT code (8 atoms): 120 s on 16 vCPUs (Intel Xeon).", "melt, quench and vibrations of the glass with PET-MAD, 6 runs (99 atoms): 818 to 2,254 s each on 4 vCPUs (AMD EPYC, Intel Xeon).", "r²SCAN relaxation of the glass in our DFT code, 6 runs (99 atoms): 129 to 934 s each on 16 vCPUs (AMD EPYC, Intel Xeon).", "levels of the glass in our DFT code, once with HSE06 and twice with dielectric-dependent PBE0, 6 runs (99 atoms): 466 to 1,230 s each on 16 vCPUs (AMD EPYC, Intel Xeon).", "melt and quench of the insulator on the channel with PET-MAD, 10 runs (214 atoms): 707 to 1,330 s each on 16 vCPUs (AMD EPYC, Intel Xeon).", "r²SCAN relaxation of the stack in our DFT code, 10 runs (214 atoms): 300 to 635 s each on 16 vCPUs (AMD EPYC, Intel Xeon)."]}